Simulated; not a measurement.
{"formula": "SrSi2B2O8", "space_group": "Pnma", "property": "lattice thermal conductivity", "of": {"temperature_K": 600}, "method": {"name": "the phonons' Boltzmann equation with three-phonon, four-phonon and isotope scattering, and wave-like tunnelling between branches, on forces from r²SCAN", "program": "The DFT code, phono3py 4.13 and FourPhonon 1.3, with our own scripts for the force constants", "known_error": "In our test of r²SCAN near 300 K on 44 crystals that are bonded in three dimensions, it lay typically 13% above single crystals' measured values and 50% above polycrystals', and one in ten was off by a factor of 2."}, "notes": ["The conductivity is a mean over directions, for the perfect lattice as it is at 0 K, whether or not that survives to this temperature.", "The force constants were fitted to the forces in 36 randomly displaced supercells, with Born charges found by perturbation theory with r²SCAN.", "The strongest bonds set the cubic forces' share, which says little of a loosely held atom.", "The carriers' medians are weighted by the heat that each mode carries, and that of the free path needn't be the product of the other two. These medians follow whichever modes still carry the heat, so more scattering can raise them.", "Branches are counted from the lowest at each wavevector.", "The phonons' mesh has 75 wavevectors, and a listed mode's share of the heat is that of all its equivalent wavevectors together. The modes nearest Γ also stand for the longer waves that the mesh misses, so their shares, and those of the lowest frequencies, depend on the mesh.", "Tunnelling between branches is in the conductivity, and is left out of the shares of the heat and of the medians.", "The grains' walls are taken to scatter every phonon. The values by axis within one grain have the bulk crystal's tunnelling.", "An element's sites are numbered in the order in which the structure lists them.", "Wavevectors q are in the reciprocal axes of the conventional cell.", "The remaining notes are on the crystal's structure and ground state.", "The gap in r²SCAN is typically 20 to 30% too narrow, by our tests."], "structure": {"cell": {"a": 8.154, "b": 7.93, "c": 8.94}, "sites": [["Sr", "4c", 0.1127, 0.25, 0.0786], ["Si", "8d", 0.0611, 0.059, 0.6914], ["B", "8d", 0.235, 0.0819, 0.4158], ["O", "4c", 0.3048, 0.25, 0.4124], ["O", "4c", 0.4924, 0.25, 0.8268], ["O", "8d", 0.0895, 0.0726, 0.3213], ["O", "8d", 0.1344, 0.0359, 0.8594], ["O", "8d", 0.2007, 0.0176, 0.568]], "relaxed_in": "r²SCAN", "starting_structure": "a measured one from the Crystallography Open Database"}, "values": {"conductivity_W_per_m_K": 3.2, "conductivity_by_axis_W_per_m_K": {"a": 3.0, "b": 3.6, "c": 3.1}, "isotopically_pure_conductivity_W_per_m_K": 3.3, "conductivity_in_100_nm_grains_W_per_m_K": 2.8, "conductivity_by_axis_within_one_100_nm_grain_W_per_m_K": {"a": 2.4, "b": 3.2, "c": 2.7}, "frequency_below_which_heat_is_carried_in_100_nm_grains_cm-1": {"50%": 85, "90%": 469}, "percent_of_heat_by_the_lowest_three_branches_in_100_nm_grains": 52, "lattice_thermal_diffusivity_mm2_per_s": 1.0, "isochoric_heat_capacity_MJ_per_m3_K": 3.09, "heat_carriers": {"median_free_path_nm": 16, "median_speed_km_per_s": 3.6, "median_lifetime_ps": 3.7, "percent_of_heat_capacity_that_carries_half_the_heat": 0.58}, "frequency_below_which_heat_is_carried_cm-1": {"50%": 74, "90%": 420}, "percent_of_heat_by_frequency_cm-1": {"0 to 100": 62, "100 to 200": 15, "200 to 300": 7, "300 to 400": 5, "400 to 500": 4, "500 to 600": 1, "600 to 700": 1, "over 700": 4}, "percent_of_heat_by_branch": {"1": 28, "2": 26, "3": 7, "4": 0, "5": 1, "6": 0, "7 to 156": 38}, "modes_that_carry_the_most_heat": [{"branch": 1, "at": "q = (1/5, 0, 0)", "equivalent_wavevectors": 2, "frequency_cm-1": 36, "speed_km_per_s": 4.3, "lifetime_ps": 26, "percent_of_heat": 5.9}, {"branch": 2, "at": "q = (1/5, 0, 0)", "equivalent_wavevectors": 2, "frequency_cm-1": 37, "speed_km_per_s": 4.3, "lifetime_ps": 21, "percent_of_heat": 4.7}, {"branch": 1, "at": "q = (0, 1/5, 0)", "equivalent_wavevectors": 2, "frequency_cm-1": 35, "speed_km_per_s": 3.8, "lifetime_ps": 21, "percent_of_heat": 3.9}, {"branch": 2, "at": "q = (1/5, 1/5, 0)", "equivalent_wavevectors": 4, "frequency_cm-1": 53, "speed_km_per_s": 4.1, "lifetime_ps": 8.9, "percent_of_heat": 3.5}, {"branch": 1, "at": "q = (0, 0, 1/3)", "equivalent_wavevectors": 2, "frequency_cm-1": 54, "speed_km_per_s": 3.9, "lifetime_ps": 11, "percent_of_heat": 3.4}, {"branch": 1, "at": "q = (1/5, 1/5, 1/3)", "equivalent_wavevectors": 8, "frequency_cm-1": 69, "speed_km_per_s": 3.7, "lifetime_ps": 4.6, "percent_of_heat": 3.2}, {"branch": 2, "at": "q = (0, 1/5, 0)", "equivalent_wavevectors": 2, "frequency_cm-1": 39, "speed_km_per_s": 4.6, "lifetime_ps": 12, "percent_of_heat": 3.1}, {"branch": 2, "at": "q = (1/5, 0, 1/3)", "equivalent_wavevectors": 4, "frequency_cm-1": 65, "speed_km_per_s": 4.0, "lifetime_ps": 6.3, "percent_of_heat": 3.1}], "heat_capacity_weighted_anharmonic_linewidth_percent_of_frequency": 2.6, "cubic_forces_at_classical_thermal_displacements_percent_of_harmonic": 17, "four_phonon_percent_of_heat_carrying_phonons_scattering": 14, "tunnelling_percent_of_conductivity": 30}, "ground_state": {"method": "r²SCAN", "program": "dft", "energy_above_hull_meV_per_atom": 0, "magnetic_order": "none"}, "notes_on_the_results": {"notes": ["The conductivity would be 14% higher without four-phonon scattering, and unchanged in the relaxation-time approximation.", "Our own correction for the longest sound waves, which phono3py's mesh samples poorly, gives 13% of the conductivity.", "Tunnelling isn't calculated again for the mean values without four-phonon scattering, with one isotope of each element and in grains, but is held at 0.96 W/(m K).", "By the fitted force constants, the lowest optical mode at Γ is 87 cm⁻¹, with 55% of its kinetic energy on O (26% on O5 and 15% on O1) and 41% on Sr; and the lowest mode of the waves that double the cell, at q = (0, 1/2, 0), is 73 cm⁻¹, moving the atoms mostly along a, with 44% of its kinetic energy on O (16% on O4 and 11% on O3), 37% on Sr and 13% on Si.", "A separate calculation of its harmonic spectrum, by frozen waves, found no imaginary mode at its own wavevectors."]}, "run_times": {"this_property": ["Drawing of randomly displaced supercells: 4 s on 4 vCPUs (AMD EPYC).", "r²SCAN single point, 40 runs: from 11 s (156 atoms, 2 k-points) to 68 s (260 atoms, 4 k-points) on 16 vCPUs (AMD EPYC), summing to 18 min.", "r²SCAN DFPT permittivity and Born charges with their ground state (52 atoms, 3×3×3 k-mesh, further k-points of its own for the field's response): 39 s on 16 vCPUs (AMD EPYC).", "phono3py and FourPhonon, phonon Boltzmann transport with three-phonon scattering and randomly sampled four-phonon processes, after a fit of force constants to given forces (52 atoms, 75 three-phonon q-points): 9.3 min on 16 vCPUs (Intel Xeon).", "Together these used 7.5 vCPU-hours."]}}